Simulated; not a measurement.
{"formula": "ScNi4Sn", "space_group": "F-43m", "property": "electric field gradients and quadrupole couplings", "method": {"name": "r²SCAN", "program": "our DFT code", "known_error": "In our tests on 74 crystals, 83 quadrupole couplings of various elements lay typically 10% from the measured ones, and within 25% four times in five, though small ones can be far off."}, "notes": ["The gradients are for atoms at rest. Vzz is the tensor's principal value of largest size. A coupling is the size of eQVzz/h, for the isotope's tabulated quadrupole moment Q (Stone, IAEA, INDC(NDS)-0833, 2021).", "Spin–orbit coupling is left out, which can move the gradients at and beside Sn. In our tests it moved some heavy elements' by next to nothing, and Bi's in Bi₂Se₃ by over half.", "The gradient at Ni is less sure than the known error says. In our repeats of gradients over 0.3 × 10²¹ V/m² that passed our other checks, our DFT code's and VASP's sizes differed by over a quarter at 17 of 48 sites of Ni and 12 of 44 of Ir, against 4% of all others."], "structure": {"cell": {"a": 6.837}, "sites": [["Sc", "4a", 0, 0, 0], ["Ni", "16e", 0.625, 0.625, 0.625], ["Sn", "4c", 0.25, 0.25, 0.25]], "relaxed_in": "r²SCAN", "starting_structure": "a measured one from the Crystallography Open Database"}, "values": {"sites": {"Sc": {"Vzz_1e21_V_per_m2": 0.0}, "Ni": {"Vzz_1e21_V_per_m2": -4.81, "asymmetry": 0.0, "Vzz_axis": "along ⟨111⟩", "isotope": "61Ni", "quadrupole_coupling_size_MHz": 18.9, "highest_NQR_line_MHz": 9.43}, "Sn": {"Vzz_1e21_V_per_m2": 0.0}}}, "ground_state": {"method": "r²SCAN", "program": "our DFT code", "energy_above_hull_meV_per_atom": 0, "magnetic_order": "none"}, "notes_on_the_results": {"notes": ["By Löwdin's projections, Ni's d orbitals hold 8.88 electrons, and dxy + dx²−y² − (dxz + dyz)/2 − dz² is +0.05, with z along the axis of Vzz. These counts move charge from anions to cations, so they compare only between sites with like neighbours, and to about 0.03 electron. A positive imbalance makes Vzz more positive, but uneven p orbitals, which aren't counted, often outweigh it."]}, "run_times": {"this_property": ["Our DFT code, r²SCAN single point with electric field gradients, 2 runs (6 atoms): 8 s (13×13×13 k-mesh) and 33 s (17×17×17 k-mesh) on 4 vCPUs (AMD EPYC).", "Our DFT code, r²SCAN single point (6 atoms, 10×10×10 k-mesh): 6 s on 4 vCPUs (AMD EPYC).", "Together these used 3.1 vCPU-minutes."]}}